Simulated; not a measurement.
{"formula": "Ba2V4Te3O18", "space_group": "C2/c", "property": "relaxed structure and ground state", "method": {"name": "PBEsol", "program": "VASP 6.6.1", "in_general": "The crystal is relaxed with density functional theory in VASP, a plane-wave PAW code, using PBEsol, a GGA functional, with spin. DFT starts from a learned potential's guess (PET-MAD or PET-OMat) where that lies near the starting structure, and from the starting structure too where the guess goes far. A few collinear magnetic orders are tried wherever a moment survives, and the relaxation keeps the starting symmetry unless such an order lowers it. All this is at 0 K, for perfectly ordered crystals, without zero-point energy, spin–orbit coupling, a Hubbard U or long-range dispersion forces. VASP gives the energies, forces and stresses, and our own optimiser moves the atoms and the cell, with the stress corrected for the finite cutoff."}, "values": {"volume_Å3_per_atom": 14.93, "density_g_per_cm3": 4.73, "formation_energy_eV_per_atom": -2.156, "band_gap_eV": 2.7, "least_direct_gap_eV": 2.77, "magnetic_order": "none"}, "structure": {"cell": {"a": 19.983, "b": 5.577, "c": 14.662, "beta": 99.2}, "sites": [["Ba", "8f", 0.1633, 0.0716, 0.2911], ["V", "8f", 0.0163, 0.1139, 0.1002], ["V", "8f", 0.2265, 0.0277, 0.088], ["Te", "4e", 0, 0.6327, 0.25], ["Te", "8f", 0.112, 0.4112, 0.9664], ["O", "8f", 0.0291, 0.1808, 0.983], ["O", "8f", 0.0432, 0.135, 0.6835], ["O", "8f", 0.0568, 0.2378, 0.3827], ["O", "8f", 0.076, 0.2994, 0.1518], ["O", "8f", 0.0919, 0.3113, 0.8407], ["O", "8f", 0.171, 0.1298, 0.985], ["O", "8f", 0.1912, 0.1855, 0.6405], ["O", "8f", 0.194, 0.4108, 0.4311], ["O", "8f", 0.2368, 0.2522, 0.1627]], "relaxed_in": "PBEsol", "starting_structure": "a measured one from the Crystallography Open Database", "before_relaxation": {"space_group": "C2/c", "cell": {"a": 19.81, "b": 5.619, "c": 14.817, "beta": 98.87}, "sites": [["Ba", "8f", 0.164, 0.0646, 0.2953], ["V", "8f", 0.0176, 0.0934, 0.1012], ["V", "8f", 0.2258, 0.0166, 0.0868], ["Te", "4e", 0, 0.6253, 0.25], ["Te", "8f", 0.1101, 0.3997, 0.9691], ["O", "8f", 0.0253, 0.1855, 0.9816], ["O", "8f", 0.0456, 0.155, 0.6861], ["O", "8f", 0.0528, 0.2106, 0.3734], ["O", "8f", 0.0802, 0.2718, 0.1486], ["O", "8f", 0.0906, 0.3262, 0.8438], ["O", "8f", 0.1667, 0.1241, 0.9864], ["O", "8f", 0.1944, 0.2002, 0.6409], ["O", "8f", 0.1944, 0.4144, 0.4371], ["O", "8f", 0.237, 0.2387, 0.1606]]}}, "measured": ["Measured at an unlisted temperature: a = 19.810 Å, b = 5.619 Å, c = 14.817 Å and β = 98.87° (Liang et al., Journal of Solid State Chemistry, 2017; COD 1560485). The relaxed volume is 1.0% smaller. In the measured cell, the relaxed fractional coordinates put every atom within 0.22 Å of its measured place."], "notes_on_the_results": {"notes": ["Relaxed Ba₂V₄Te₃O₁₈: space group C2/c, 54 atoms in the primitive cell, 14.93 Å³ per atom, 4.73 g/cm³", "Neighbours: Ba has 10 O at 2.68 to 3.22 Å [1 more O at 3.84 Å]. V1 has 5 O (4 at 1.67 to 1.87 and 1 at 2.16 Å). V2 has 4 O at 1.64 to 1.82 Å [VO₄ tetrahedron, uneven bonds, angles 105 to 115°]. Te1 has 4 O (2 at 1.91 and 2 at 2.11 Å). Te2 has 5 O (4 at 1.91 to 2.14 and 1 at 2.47 Å). O1 has 2 V at 1.82 and 2.16 Å and 1 Te at 2.14 Å. O2, O6 and O8 have 1 V at 1.78 to 1.87 Å, 1 Te at 1.91 to 2.05 Å (V–O–Te 129 to 137°) and 1 Ba at 2.79 to 3.04 Å. O3 has 1 V at 1.67 Å, 1 Te at 2.47 Å (V–O–Te 126°) and 1 Ba at 2.85 Å. O4 has 1 V at 1.67 Å and 1 Ba at 2.77 Å. O5 has 2 Te at 1.91 and 2.11 Å (126° apart) and 1 Ba at 2.73 Å. O7 has 1 V at 1.64 Å and 2 Ba at 2.76 and 3.22 Å. O9 has 1 V at 1.65 Å and 2 Ba at 2.68 and 2.76 Å. The shortest V–V distance is 3.17 Å and Ba–V 3.42 Å.", "DFT ends in this structure both from the starting structure and from a learned potential's guess.", "Formation energy: −2.156 eV per atom, from bcc Ba (space group Im-3m), bcc V (space group Im-3m), trigonal Te (space group P3_121) and O₂ molecules.", "Magnetism: no moments survive from a start with parallel spins.", "Band gap (PBEsol): 2.70 eV, indirect, from the zone-boundary point k = (1, 0, 0) to a point near k = (0, 0.07, 0). The least direct gap is 2.77 eV, at a point near k = (1, 0.13, 0). Here k is in the reciprocal axes of the conventional cell."]}, "run_times": {"this_calculation": ["The learned potential PET-OMat, first guess at the structure, which DFT may not use (54 atoms): 11 s on 4 vCPUs (Intel Xeon).", "VASP, PBEsol single point, 3 runs (54 atoms): from 9.2 min (10 k-points, spin-polarised, light settings) to 28 min (36 k-points) on 32 vCPUs, summing to 49 min.", "The learned potential PET-OMat, finite-difference Hessian to precondition DFT's relaxation, 2 runs (54 atoms): 15 to 19 s each on 4 vCPUs (Intel Xeon).", "VASP, PBEsol relaxation, 2 runs (54 atoms): 21 min (9 k-points, 9 steps) and 38 min (10 k-points, 6 steps) on 32 vCPUs.", "VASP, PBEsol single point with band energies (54 atoms, 15 k-points, bands at 80 k-points): 76 min on 32 vCPUs (AMD EPYC).", "Together these used 99 vCPU-hours."]}}